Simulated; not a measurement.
{"formula": "C7H13BF3N", "space_group": "P2_1/m", "property": "relaxed structure and formation energy", "method": {"name": "r²SCAN+rVV10", "program": "dft", "known_error": "On molecular and organic crystals with hydrogen in our tests, none with a Hubbard U, it put 14 formation energies 0.1 eV per atom below their measured enthalpies, and made volumes 5% too small, on average. Its competing phases and elements may have used any of our builds. Put on one zero, their energies agreed within 0.13 meV per atom in nine of ten, but about one magnetic run in fifty ended in another state."}, "notes": ["The hull is built from a list of measured and predicted phases of these elements, in the same method. Most of those were relaxed by a learned potential and then loosely by DFT, which in a few left the potential's cell as it was.", "The formation energy leaves out zero-point energy, which matters with so much hydrogen.", "The cohesive energy is relative to free atoms, and not to free molecules.", "An organic compound can lie far above the hull and still keep, since its bonds change only over high barriers.", "The groups are judged by their atoms' distances, and leave out bonds to metals.", "A label such as C1 counts that element's sites, in the structure's order.", "The formation energy is relative to graphite, H₂ molecules, α-rhombohedral B, N₂ molecules and F₂ molecules.", "Our list of phases has no other structure of this formula, so none was compared.", "In a crystal of molecules, the gap in r²SCAN+rVV10 was typically 35 to 45% narrower than by G₀W₀ in our tests."], "values": {"formation_energy_eV_per_atom": -0.64, "energy_above_hull_meV_per_atom": 90, "cohesive_energy_eV_per_atom": 4.56, "band_gap_eV": 7.07, "gap_is_direct": false, "least_direct_gap_eV": 7.13, "density_g_per_cm3": 1.56, "volume_Å3_per_atom": 7.64, "magnetic_order": "none", "covalent_groups_of_non_metals_per_formula_unit": {"C7H13BF3N": 1}, "dimensions_of_bonding": 0, "is_polar": false, "nearest_neighbours_Å": {"C–H": 1.09, "B–F": 1.39, "C–N": 1.5}, "neighbours": {"C1 and C5": "2 H at 1.09 Å (108 to 109° apart), 1 N at 1.50 Å and 1 C at 1.54 Å (N–C–C 111°)", "C2 and C4": "2 H at 1.09 Å (108° apart) and 2 C at 1.53 to 1.54 Å (C–C–C 109°)", "C3": "1 H at 1.09 Å and 3 C at 1.53 Å", "H1, H2, H3, H4, H5, H6 and H7": "1 C at 1.09 Å", "B": "3 F at 1.39 Å and 1 N at 1.62 Å", "N": "3 C at 1.50 Å and 1 B at 1.62 Å", "F1 and F2": "1 B at 1.39 Å"}, "lowest_mixture_of_other_formulas": [{"formula": "CH4", "space_group": "I-43m", "share_of_atoms": 0.5, "formation_energy_eV_per_atom": -0.258, "structure_is_from": "the Materials Project"}, {"formula": "BNH3F3", "space_group": "Pbca", "share_of_atoms": 0.32, "formation_energy_eV_per_atom": -1.88, "structure_is_from": "the Materials Project"}, {"formula": "C", "share_of_atoms": 0.18}], "energy_above_that_mixture_meV_per_atom": 90}, "structure": {"cell": {"a": 5.832, "b": 8.552, "c": 7.698, "beta": 95.59}, "sites": [["C", "2e", 0.0274, 0.25, 0.1166], ["C", "2e", 0.1075, 0.25, 0.3128], ["C", "2e", 0.8969, 0.25, 0.4162], ["C", "4f", 0.2482, 0.6051, 0.6334], ["C", "4f", 0.322, 0.6074, 0.8306], ["H", "2e", 0.9497, 0.25, 0.5561], ["H", "4f", 0.0856, 0.1468, 0.051], ["H", "4f", 0.1495, 0.4989, 0.6006], ["H", "4f", 0.2124, 0.1465, 0.3458], ["H", "4f", 0.2559, 0.5066, 0.8957], ["H", "4f", 0.3989, 0.6033, 0.5596], ["H", "4f", 0.5084, 0.6093, 0.8596], ["B", "2e", 0.6927, 0.25, 0.8779], ["N", "2e", 0.7693, 0.25, 0.0859], ["F", "2e", 0.4542, 0.25, 0.8539], ["F", "4f", 0.2166, 0.6159, 0.1909]], "relaxed_in": "r²SCAN+rVV10", "before_relaxation": {"source": "a measured one from the Crystallography Open Database", "space_group": "P2_1/m", "cell": {"a": 6.167, "b": 8.796, "c": 7.905, "beta": 93.91}, "sites": [["C", "2e", 0.0092, 0.25, 0.1217], ["C", "2e", 0.079, 0.25, 0.3092], ["C", "2e", 0.8843, 0.25, 0.4123], ["C", "4f", 0.2536, 0.6105, 0.6354], ["C", "4f", 0.3202, 0.6117, 0.8225], ["H", "2e", 0.938, 0.25, 0.537], ["H", "4f", 0.062, 0.157, 0.07], ["H", "4f", 0.174, 0.526, 0.6], ["H", "4f", 0.184, 0.162, 0.333], ["H", "4f", 0.246, 0.531, 0.876], ["H", "4f", 0.361, 0.619, 0.556], ["H", "4f", 0.458, 0.62, 0.85], ["B", "2e", 0.698, 0.25, 0.893], ["N", "2e", 0.7688, 0.25, 0.0916], ["F", "2e", 0.4719, 0.25, 0.8755], ["F", "4f", 0.222, 0.6213, 0.1761]]}}, "measured": ["Measured at 296 K: a = 6.167 Å, b = 8.796 Å, c = 7.905 Å and β = 93.91° (Banks et al., Acta Crystallographica C, 1993; COD 2016902). The relaxed volume is 10.7% smaller. In the measured cell, the relaxed fractional coordinates put every atom but H within 0.20 Å of its measured place, and every H within 0.33 Å. A measured place of H is often rough, above all where it was found with X-rays, which hardly see H and put it too near the atom that it is bonded to."], "notes_on_the_results": {"notes": ["DFT reaches this structure both by itself and after a learned potential has taken the relaxation's first steps. No distortion of lower symmetry was looked for, except any that an order of spins or orbitals brings, so the crystal may be unstable against one.", "Its volume ends 11% smaller than in the measured structure from which it began. The calculation leaves out thermal and zero-point expansion.", "The strongest bonds, judged by their lengths, form separate C₇H₁₃BNF₃ groups, and the shortest contact between those is H–H at 2.09 Å. Between atoms other than H it is C–F at 3.15 Å.", "No moments survive from a start with parallel spins.", "The band gap is indirect, from a point near k = (0.23, 0.04, 0.45) to Γ. The least direct gap lies at Γ. Here k is in the reciprocal axes of the conventional cell."]}, "run_times": {"relaxation_and_ground_state": ["The learned potential PET-MAD, first guess at the structure, which DFT may not use (50 atoms): 2.3 min on 4 vCPUs (AMD EPYC).", "r²SCAN+rVV10 single point, 2 runs (50 atoms, 24 k-points, spin-polarised): 10 to 13 s each on 16 vCPUs (AMD EPYC).", "r²SCAN+rVV10 relaxation, 5 runs (50 atoms): from 8 s (20 k-points, 2 steps) to 19 s (24 k-points, 11 steps) on 16 vCPUs (AMD EPYC), summing to 63 s.", "r²SCAN+rVV10 single point with band energies, 2 runs (50 atoms, 24 k-points): 8 s (bands at 22 k-points) and 11 s (bands at 69 k-points) on 16 vCPUs (AMD EPYC).", "Together these used 37 vCPU-minutes."]}}